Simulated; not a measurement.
{"formula": "AuIrF6", "space_group": "P-1", "property": "magnetic ground state among collinear orders", "method": {"name": "r²SCAN+rVV10", "program": "The DFT code, and the DFT code for spin–orbit coupling, in r²SCAN's locally collinear form", "known_error": "On insulators without a U in our tests, it told rightly whether a magnet has a net moment or is an antiferromagnet in 124 of 135, missed measured ordered moments by 0.4 μB on average, and gave an order to 9 of 22 that really have none. Its competing phases and elements may have used any of our builds. Put on one zero, their energies agreed within 0.13 meV per atom in nine of ten, but about one magnetic run in fifty ended in another state."}, "notes": ["The moments are spins alone, and a site's is that within a sphere whose radius is about 0.4 of its atom's shortest bond. That holds only a third to three quarters of a 4d or 5d ion's spin.", "A label such as F1 counts that element's sites, in the structure's order.", "The values with spin–orbit coupling rest on a further run, with no atom moved and the spins started along c. All the others leave it out.", "Without a U, the gap in r²SCAN+rVV10 of a compound with moments on an open d shell can be several times too narrow.", "The magnetic orders were compared without spin–orbit coupling, which is strong on Ir, and can change which is lowest."], "caution": "Some of these results are doubtful; see the notes after them.", "structure": {"cell": {"a": 5.016, "b": 4.876, "c": 5.435, "alpha": 105.66, "beta": 93.11, "gamma": 119.18}, "sites": [["Au", "1a", 0, 0, 0], ["Ir", "1f", 0.5, 0, 0.5], ["F", "2i", 0.129, 0.6041, 0.2828], ["F", "2i", 0.2556, 0.1403, 0.6984], ["F", "2i", 0.4493, 0.2007, 0.2459]], "relaxed_in": "r²SCAN+rVV10", "starting_structure": "a calculated one from the Alexandria database"}, "values": {"magnetic_order": "ferromagnetic", "kind_of_order_is_decided_in_this_method": true, "net_moment_μB_per_formula_unit": 2.0, "magnetisation_T": 0.21, "site_moments_μB": {"Au": 0.5, "Ir": 0.59, "F1": 0.1, "F2": 0.12, "F3": 0.07}, "with_spin_orbit": {"sizes_of_spin_moments_μB": {"Au": 0.48, "Ir": 0.36}, "net_spin_moment_μB_per_formula_unit": 1.45}, "without_it_on_the_same_k_points": {"sizes_of_spin_moments_μB": {"Au": 0.5, "Ir": 0.59}, "net_spin_moment_μB_per_formula_unit": 2.0}, "list_of_orders": [{"order": "parallel spins", "energy_meV_per_magnetic_atom": 0}, {"order": "spins opposed in none of the Au–Ir pairs at 3.60 Å, none at 3.80 Å, all at 4.20 Å and all of the Au–Au pairs at 4.88 Å", "energy_meV_per_magnetic_atom": 3.9}, {"order": "spins opposed in none of the Au–Ir pairs at 3.60 Å, all at 3.80 Å, none at 4.20 Å and none of the Au–Au pairs at 4.88 Å", "energy_meV_per_magnetic_atom": 15.0}, {"order": "spins opposed in all of the Au–Ir pairs at 3.60 Å, none at 3.80 Å, none at 4.20 Å and all of the Au–Au pairs at 4.88 Å", "energy_meV_per_magnetic_atom": 15.1}]}, "ground_state": {"method": "r²SCAN+rVV10", "program": "The DFT code, and the DFT code for spin–orbit coupling, in r²SCAN's locally collinear form", "energy_above_hull_meV_per_atom": 41}, "notes_on_the_results": {"notes": ["By their coarse meshes of k-points, the list's energies can be several meV off.", "This is the lowest state found from 18 collinear starts. The list's distances and energies, per Au or Ir atom, are from rougher runs with fewer k-points, on the structure relaxed from parallel spins. With the two compared states relaxed and with the full k-points, the best other state lies 3.6 meV per Au or Ir atom higher. The list leaves out further states, from +18.2 up.", "The two runs' gaps are 0.52 eV with the coupling and 0.48 eV without it. The gap with the coupling is given as it stands, so its difference from the ground state's own gap includes the change of PAW data. The spins' common axis was held where it started, and another may be lower in energy.", "With spin–orbit coupling, Ir's spin density can point many ways within each atom, and r²SCAN has no unique form for that. The run with it takes the locally collinear form, which follows the spin's direction at each point. The gap and Ir's spin can depend strongly on that choice, and on the code. The projected form, which is the DFT code's default and takes only the spin along one axis, tends to give narrower gaps, and the multicollinear form wider ones. None is known to be the most accurate.", "The integral of the spin density's size, whatever its direction, is 1.95 μB per formula unit with the coupling and 2.13 without it."]}}